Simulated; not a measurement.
{"formula": "MoMn2P12", "space_group": "C2/c", "property": "lattice thermal conductivity", "of": {"temperature_K": 300}, "method": {"name": "the phonons' Boltzmann equation with three-phonon, four-phonon and isotope scattering, and wave-like tunnelling between branches, on forces from r²SCAN", "program": "The DFT code, phono3py 4.13 and FourPhonon 1.3, with our own scripts for the force constants", "known_error": "In our test of r²SCAN near 300 K on 44 crystals that are bonded in three dimensions, it lay typically 13% above single crystals' measured values and 50% above polycrystals', and one in ten was off by a factor of 2."}, "notes": ["The conductivity is a mean over directions, for the perfect lattice as it is at 0 K, whether or not that survives to this temperature.", "The force constants were fitted to the forces in 70 randomly displaced supercells, without the long-range forces of Born charges, for which the crystal's gap in r²SCAN is too narrow.", "The strongest bonds set the cubic forces' share, which says little of a loosely held atom.", "The carriers' medians are weighted by the heat that each mode carries, and that of the free path needn't be the product of the other two. These medians follow whichever modes still carry the heat, so more scattering can raise them.", "Branches are counted from the lowest at each wavevector.", "The phonons' mesh has 210 wavevectors, and a listed mode's share of the heat is that of all its equivalent wavevectors together. The modes nearest Γ also stand for the longer waves that the mesh misses, so their shares, and those of the lowest frequencies, depend on the mesh.", "Tunnelling between branches is in the conductivity, and is left out of the shares of the heat and of the medians.", "The grains' walls are taken to scatter every phonon. The values by axis within one grain include tunnelling.", "The crystal is taken as perfectly ordered, and any mixing of its elements on one kind of site, as in a solid solution, would usually lower the conductivity, and greatly if their masses differ widely.", "An element's sites are numbered in the order in which the structure lists them.", "Wavevectors q are in the reciprocal axes of the conventional cell."], "caution": "The crystal's structure or ground state is in some doubt; see the notes after the results.", "structure": {"cell": {"a": 15.977, "b": 5.72, "c": 10.572, "beta": 115.95}, "sites": [["Mo", "4e", 0, 0.1952, 0.25], ["Mn", "8f", 0.1806, 0.3093, 0.0458], ["P", "8f", 0.0332, 0.4548, 0.9266], ["P", "8f", 0.0616, 0.1399, 0.6668], ["P", "8f", 0.1165, 0.0518, 0.5046], ["P", "8f", 0.1532, 0.325, 0.241], ["P", "8f", 0.1781, 0.3239, 0.8366], ["P", "8f", 0.2271, 0.323, 0.5751]], "relaxed_in": "r²SCAN", "starting_structure": "a calculated one from the Materials Project"}, "values": {"conductivity_W_per_m_K": 29, "conductivity_by_axis_W_per_m_K": {"a": 30, "b": 31, "c": 26}, "principal_conductivities_W_per_m_K": [26, 30, 31], "isotopically_pure_conductivity_W_per_m_K": 30, "conductivity_in_100_nm_grains_W_per_m_K": 14, "conductivity_by_axis_within_one_100_nm_grain_W_per_m_K": {"a": 15, "b": 16, "c": 13}, "frequency_below_which_heat_is_carried_in_100_nm_grains_cm-1": {"50%": 143, "90%": 250}, "percent_of_heat_by_the_lowest_three_branches_in_100_nm_grains": 49, "lattice_thermal_diffusivity_mm2_per_s": 13, "isochoric_heat_capacity_MJ_per_m3_K": 2.31, "heat_carriers": {"median_free_path_nm": 100, "median_speed_km_per_s": 4.8, "median_lifetime_ps": 20, "percent_of_heat_capacity_that_carries_half_the_heat": 1.5}, "frequency_below_which_heat_is_carried_cm-1": {"50%": 114, "90%": 207}, "percent_of_heat_by_frequency_cm-1": {"0 to 50": 9, "50 to 100": 33, "100 to 150": 30, "150 to 200": 17, "200 to 250": 6, "250 to 300": 3, "over 300": 3}, "percent_of_heat_by_branch": {"1": 22, "2": 22, "3": 22, "4": 6, "5": 6, "6": 4, "7 to 90": 19}, "modes_that_carry_the_most_heat": [{"branch": 3, "at": "q = (0, 1/7, 0)", "equivalent_wavevectors": 2, "frequency_cm-1": 73, "speed_km_per_s": 8.5, "lifetime_ps": 43, "percent_of_heat": 2.1}, {"branch": 2, "at": "q = (1/3, 0, −1/5)", "equivalent_wavevectors": 2, "frequency_cm-1": 42, "speed_km_per_s": 5.6, "lifetime_ps": 100, "percent_of_heat": 1.8}, {"branch": 3, "at": "q = (0, 0, 1/5)", "equivalent_wavevectors": 2, "frequency_cm-1": 58, "speed_km_per_s": 8.2, "lifetime_ps": 48, "percent_of_heat": 1.6}, {"branch": 3, "at": "q = (0, 1/7, 1/5)", "equivalent_wavevectors": 4, "frequency_cm-1": 90, "speed_km_per_s": 8.0, "lifetime_ps": 25, "percent_of_heat": 1.6}, {"branch": 3, "at": "q = (1/3, 1/7, −1/5)", "equivalent_wavevectors": 4, "frequency_cm-1": 95, "speed_km_per_s": 7.9, "lifetime_ps": 25, "percent_of_heat": 1.5}, {"branch": 3, "at": "q = (1/3, 0, −1/5)", "equivalent_wavevectors": 2, "frequency_cm-1": 66, "speed_km_per_s": 8.3, "lifetime_ps": 41, "percent_of_heat": 1.5}, {"branch": 3, "at": "q = (1/3, 1/7, 0)", "equivalent_wavevectors": 4, "frequency_cm-1": 99, "speed_km_per_s": 8.2, "lifetime_ps": 22, "percent_of_heat": 1.5}, {"branch": 3, "at": "q = (1/3, 0, 0)", "equivalent_wavevectors": 2, "frequency_cm-1": 66, "speed_km_per_s": 8.4, "lifetime_ps": 40, "percent_of_heat": 1.5}], "heat_capacity_weighted_anharmonic_linewidth_percent_of_frequency": 0.19, "cubic_forces_at_classical_thermal_displacements_percent_of_harmonic": 12, "four_phonon_percent_of_heat_carrying_phonons_scattering": 2, "tunnelling_percent_of_conductivity": 1}, "ground_state": {"method": "r²SCAN", "program": "dft", "energy_above_hull_meV_per_atom": 11, "magnetic_order": "none"}, "notes_on_the_results": {"notes": ["The direction of the lowest principal value lies 3° from the normal to a and b.", "The conductivity would be 3% higher without four-phonon scattering, and 1% higher in the relaxation-time approximation.", "Our own correction for the longest sound waves, which phono3py's mesh samples poorly, gives 12% of the conductivity.", "By the fitted force constants, the lowest optical mode at Γ is 157 cm⁻¹, moving the atoms mostly along b, with 68% of its kinetic energy on P (21% on P6 and 17% on P3) and 32% on Mn; and the lowest mode of the waves that double the cell, at q = (0, 0, 1/2), is 88 cm⁻¹, moving the atoms mostly along b, with 64% of its kinetic energy on P (12% on P6 and 11% on P5), 20% on Mn and 16% on Mo. A mode can be low because its atoms are heavy, so these shares needn't show which atom is held most loosely.", "A separate calculation of its harmonic spectrum, by frozen waves, found no imaginary mode at its own wavevectors.", "The remaining notes are on the crystal's structure and ground state.", "In r²SCAN, a gap as narrow as this crystal's is often half the real one, or less."]}, "run_times": {"this_property": ["Drawing of randomly displaced supercells: 4 s on 4 vCPUs (Intel Xeon).", "r²SCAN single point, 74 runs: from 23 s (90 atoms, 12 k-points) to 3.3 min (150 atoms, 32 k-points) on 16 vCPUs, summing to 85 min.", "phono3py and FourPhonon, phonon Boltzmann transport with three-phonon scattering and randomly sampled four-phonon processes, after a fit of force constants to given forces (30 atoms, 210 three-phonon q-points): 11 min on 16 vCPUs (AMD EPYC).", "Together these used 26 vCPU-hours."]}}